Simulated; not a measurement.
{"molecule": "TiCl2(NH2)", "what": "How amidodichlorotitanium ionises, takes up an electron and breaks into ions, in the gas", "formula": "H2Cl2NTi", "ligands": {"NH2": "amido"}, "about": "Each species is calculated as one molecule in vacuum, in its lowest form found. Molecules are chosen to fill series, and some have never been made.", "series": ["The ions of MCl2(NH2), in the gas", "The ions of Ti(NH2)X2, in the gas", "The ions of TiCl2X, in the gas", "The ions of TiClₙ(NH2), in the gas", "The ions of TiCl₃₋ₙ(NH2)ₙ, in the gas", "The ions of TiCl2(NH2)ₙ, in the gas", "Ions by the loss of Cl from MCl2(NH2), in the gas", "Ions by the loss of X from Ti(NH2)X2, in the gas", "Ions by the loss of Cl from TiCl2X, in the gas", "Ions by the loss of Cl from TiClₙ(NH2), in the gas", "Ions by the loss of Cl from TiCl₃₋ₙ(NH2)ₙ, in the gas", "Ions by the loss of Cl from TiCl2(NH2)ₙ, in the gas", "Ions by the loss of NH2 from MCl2(NH2), in the gas", "Ions by the loss of NH2 from Ti(NH2)X2, in the gas", "Ions by the loss of X from TiCl2X, in the gas", "Ions by the loss of NH2 from TiClₙ(NH2), in the gas", "Ions by the loss of NH2 from TiCl₃₋ₙ(NH2)ₙ, in the gas"], "method": {"program": "PySCF 2.15.1, with density fitting. Our own code converges most of its orbitals, by direct minimisation, moves the atoms, and does some of its sums in a faster order.", "structures": "Relaxed in ωB97X-D3(BJ) and def2-TZVP (def2-SVP on C and H past 12 atoms), with core potentials beyond Kr, and with diffuse s and p functions for an anion. Differences of its forces gave the harmonic vibrations. Hirshfeld's charges and spins rest on spherical, spin-restricted Hartree–Fock atoms in their ground configurations, with fractional fillings.", "search": "A neutral's shapes, conformers and spins were searched with the learned potential OrbMol-v2, and then with DFT. Each ion was relaxed in its likely spins, first in def2-SVP, from the neutral's structure, from forms that the potential proposed and, with up to 8 atoms, from stretched and bent ones. It's the lowest form that any start reached, even if its bonds changed. Other isomers weren't searched for, and may lie lower.", "energies": "Differences of single points on those structures, with all electrons and scalar relativity (X2C), in x2c-TZVPPall with diffuse s, p and d functions (on H, x2c-TZVPall with a diffuse s). Each electronic state is the lowest found in ωB97X-D3(BJ), and the other methods start from it. Open shells are unrestricted, and so is a singlet where that was found to lower it. The main method is ωB97M-V, whose VV10 term is added after convergence, and B2GP-PLYP is a double hybrid. Each species has the spin that is lowest in ωB97M-V, unless all three other functionals put another lower. PBE0, and r²SCAN more so, tend to spread a hole or an extra electron too widely, which makes such ions too stable. An anion counts only if it holds its electron, in ωB97M-V and at its own structure, since the energy of one that doesn't depends on the basis.", "CCSD(T)": "On BHandHLYP's determinant of the same state, in x2c-QZVPPall with diffuse s to f functions (on H, x2c-TZVPPall with diffuse s and p). The empty orbitals are cut to the natural ones with fillings over about 10⁻⁴, and MP2 adds the rest. The valence is correlated, with the outer core of groups 1 to 12 and the filled d shell of groups 13 and 14. It isn't extrapolated to a complete basis.", "shared_terms": "Every method's value includes the same spin–orbit shift, from two-component X2C with Boettger's screening, in a split-valence basis, with 30% exact and 70% non-collinear Slater exchange, whose spin part is scaled where a transition metal's spin would otherwise change. In tests that scaling itself lowered a state by up to 0.14 eV (2% of an ionisation energy), and which states had it isn't recorded. The shift can also miss much of a degenerate level's lowering, which matters most in small radicals of heavy metals. Adiabatic values and thresholds are for 0 K, with the same unscaled zero-point energies. Vertical ones have none. An affinity is positive where the anion lies below the neutral.", "neutrals_whose_search_was_refined_in_PBE0-D3(BJ)_in_dft": ["TiCl2(NH2)", "TiCl2", "NH2"]}, "checks_against_measurements": ["On 24 measured vertical ionisation energies of transition metals' compounds (d⁰ and d¹⁰ halides and oxides, metallocenes and two carbonyls), ωB97M-V is off by a mean of 0.22 eV (2.3%), which passes the limit of 5% that was set beforehand, as do its trends. It had no case like this one, so this counts as unchecked.", "On 23 measured adiabatic ionisation energies of transition metals' compounds (small oxides, carbonyls, Cp compounds and three monofluorides), ωB97M-V is off by a mean of 0.22 eV (2.9%), which passes the limit of 5% that was set beforehand, as do its trends. It had no case like this one, so this counts as unchecked.", "On 36 measured adiabatic electron affinities of transition metals' compounds (mostly oxides and carbonyls, with only two halides), ωB97M-V is off by a mean of 0.20 eV (9.8%), which passes the limit of 12% that was set beforehand, as do its trends. It had no case like this one, so this counts as unchecked.", "On 14 measured vertical detachment energies (two thirds of them of metal halides' closed-shell anions), ωB97M-V is off by a mean of 0.13 eV (2.7%), but that is too few to judge. It gave no value for 1 more. Its mean signed error is -2.0%, and its largest is 0.22 eV. Its differences between related molecules are 17% off, and 5 of the 5 that are clearly not zero have the right sign. The other methods' mean errors are PBE0-D3(BJ) 11.1% on 14, r²SCAN-D4 15.0% on 14, B2GP-PLYP-D3(BJ) 5.4% on 14, CCSD(T) 1.2% on 14.", "On 16 measured thresholds of dissociative ionisation (of halomethanes, three hydrides and three carbonyls), ωB97M-V is off by a mean of 0.25 eV (2.1%), which passes the limit of 3% that was set beforehand, as do its trends. It had no case like this one, so this counts as unchecked.", "Vertical affinities and the other thresholds have no check of their own."], "check_of_the_search": "120 of these molecules, of up to 25 atoms, were drawn at random and calculated again from other starts, with twice the search. Of 63 main-group ones, 59 kept their ionisation energies and adiabatic affinity within 0.05 eV (about 0.5% of an ionisation energy), and in 1 a value changed by over 0.2 eV or only one search found the ion. Of 57 with a transition metal, 54 kept their ionisation energies and adiabatic affinity within 0.05 eV (about 0.5% of an ionisation energy), and in none a value changed by over 0.2 eV or only one search found the ion.", "check_in_a_second_code": "Psi4 1.11 repeated ωB97M-V's single points for 56 small molecules drawn at random, from its own first guess and with no search for the electronic state. Of 99 adiabatic ionisation energies and affinities, 88 agree within 0.02 eV (about 0.2% of an ionisation energy, or 1% of an affinity), and 9 differ by over 0.1 eV. In 8 of those Psi4's total energies are the higher, as they would be if it stopped in a higher state. The median difference is 0.3 meV. ", "doubts": ["Some of these results are doubtful; see the notes after them."], "ionisation": {"vertical_ionisation_energy": {"eV": {"ωB97M-V": 8.49, "PBE0-D3(BJ)": 8.32, "r²SCAN-D4": 8.0, "B2GP-PLYP-D3(BJ)": 8.06, "CCSD(T)": 8.17}, "agreement": "They agree on its sign, and span 0.49 eV (6% of ωB97M-V's).", "of_which_eV": {"spin–orbit": 0.0}}, "adiabatic_ionisation_energy": {"eV": {"ωB97M-V": 8.26, "PBE0-D3(BJ)": 8.1, "r²SCAN-D4": 7.83, "B2GP-PLYP-D3(BJ)": 7.91, "CCSD(T)": 8.0}, "agreement": "They agree on its sign, and span 0.43 eV (5% of ωB97M-V's).", "of_which_eV": {"zero-point": 0.04, "spin–orbit": 0.0}}, "the_ion's_relaxation_from_the_neutral's_structure_in_ωB97M-V_eV": -0.27, "the_orbital_that_is_emptied_in_ωB97M-V": {"percent_on": {"Ti 3d": 79, "Ti 4s": 12, "beyond the free atoms' filled and partly filled shells": 6}, "rms_radius_Å": 1.2, "without_that_electron_it_is_a": "singlet"}}, "attachment": {"vertical_electron_affinity": {"eV": {"ωB97M-V": 0.84, "PBE0-D3(BJ)": 0.84, "r²SCAN-D4": 0.69, "B2GP-PLYP-D3(BJ)": 0.75, "CCSD(T)": 0.78}, "agreement": "They agree on its sign, and span 0.15 eV (18% of ωB97M-V's).", "of_which_eV": {"spin–orbit": 0.0}}, "adiabatic_electron_affinity": {"eV": {"ωB97M-V": 1.32, "PBE0-D3(BJ)": 1.23, "r²SCAN-D4": 1.08, "B2GP-PLYP-D3(BJ)": 1.18, "CCSD(T)": 1.16}, "agreement": "They agree on its sign, and span 0.24 eV (18% of ωB97M-V's).", "of_which_eV": {"zero-point": 0.04, "spin–orbit": 0.0}}, "anion's_vertical_detachment_energy": {"eV": {"ωB97M-V": 1.87, "PBE0-D3(BJ)": 1.82, "r²SCAN-D4": 1.66, "B2GP-PLYP-D3(BJ)": 1.74, "CCSD(T)": 1.76}, "agreement": "They agree on its sign, and span 0.21 eV (11% of ωB97M-V's).", "of_which_eV": {"spin–orbit": 0.0}}, "the_ion's_relaxation_from_the_neutral's_structure_in_ωB97M-V_eV": -0.43, "the_extra_electron's_orbital_in_the_relaxed_anion_in_ωB97M-V": {"percent_on": {"Ti 3d": 89, "beyond the free atoms' filled and partly filled shells": 5}, "rms_radius_Å": 1.1, "without_that_electron_it_is_a": "doublet"}}, "breaking": {"a_threshold_is": "The least energy that an electron has to bring, for two parts at rest in their lowest forms. An ion can appear later than that, since no barrier or rate of breaking is calculated, and attachment happens only at the molecule's resonances, which aren't calculated either. A negative threshold means that the step gives out energy. To break a bond into neutrals or an ion pair, an electron usually has to excite the molecule first, which can take several eV more than the energy given. Only the breaks that are listed were calculated, and another, such as one within a ligand or the loss of H2 or HX, may need less.", "breaks": [{"parts": [{"species": "TiCl(NH2)", "name": "amidochlorotitanium", "spins": {"TiCl(NH2)": "triplet", "TiCl(NH2)⁺": "doublet", "TiCl(NH2)⁻": "doublet"}, "in_ωB97M-V_eV": {"adiabatic ionisation energy": 7.18, "adiabatic electron affinity": 0.88}}, {"species": "Cl", "name": "chlorine atom", "spins": {"Cl": "doublet", "Cl⁺": "triplet", "Cl⁻": "singlet"}, "in_ωB97M-V_eV": {"adiabatic ionisation energy": 12.99, "adiabatic electron affinity": 3.59}}], "thresholds": [{"bond dissociation energy at 0 K": "TiCl2(NH2) → TiCl(NH2) + Cl", "eV": {"ωB97M-V": 4.78, "PBE0-D3(BJ)": 4.8, "r²SCAN-D4": 4.97, "B2GP-PLYP-D3(BJ)": 4.85, "CCSD(T)": 4.95}, "agreement": "They agree on its sign, and span 0.19 eV (4% of ωB97M-V's).", "of_which_eV": {"zero-point": -0.06, "spin–orbit": -0.04}}, {"dissociative ionisation": "e⁻ + TiCl2(NH2) → TiCl(NH2)⁺ + Cl + 2 e⁻", "eV": {"ωB97M-V": 11.96, "PBE0-D3(BJ)": 11.95, "r²SCAN-D4": 12.08, "B2GP-PLYP-D3(BJ)": 12.0, "CCSD(T)": 12.12}, "agreement": "They agree on its sign, and span 0.17 eV (1% of ωB97M-V's).", "of_which_eV": {"zero-point": -0.03, "spin–orbit": -0.04}, "dissociation_energy_of_TiCl2(NH2)⁺_into_these_in_ωB97M-V_eV": 3.7}, {"dissociative ionisation": "e⁻ + TiCl2(NH2) → TiCl(NH2) + Cl⁺ + 2 e⁻", "eV": {"ωB97M-V": 17.76, "PBE0-D3(BJ)": 17.78, "r²SCAN-D4": 18.0, "B2GP-PLYP-D3(BJ)": 17.74, "CCSD(T)": 17.85}, "agreement": "They agree on its sign, and span 0.26 eV (1% of ωB97M-V's).", "of_which_eV": {"zero-point": -0.06, "spin–orbit": -0.01}, "dissociation_energy_of_TiCl2(NH2)⁺_into_these_in_ωB97M-V_eV": 9.5}, {"dissociative attachment": "e⁻ + TiCl2(NH2) → TiCl(NH2)⁻ + Cl", "eV": {"ωB97M-V": 3.9, "PBE0-D3(BJ)": 4.13, "r²SCAN-D4": 4.31, "B2GP-PLYP-D3(BJ)": 4.18, "CCSD(T)": 4.02}, "agreement": "They agree on its sign, and span 0.41 eV (11% of ωB97M-V's).", "of_which_eV": {"zero-point": -0.1, "spin–orbit": -0.04}, "dissociation_energy_of_TiCl2(NH2)⁻_into_these_in_ωB97M-V_eV": 5.22}, {"dissociative attachment": "e⁻ + TiCl2(NH2) → TiCl(NH2) + Cl⁻", "eV": {"ωB97M-V": 1.19, "PBE0-D3(BJ)": 1.28, "r²SCAN-D4": 1.4, "B2GP-PLYP-D3(BJ)": 1.34, "CCSD(T)": 1.43}, "agreement": "They agree on its sign, and span 0.24 eV (20% of ωB97M-V's).", "of_which_eV": {"zero-point": -0.06, "spin–orbit": 0.0}, "dissociation_energy_of_TiCl2(NH2)⁻_into_these_in_ωB97M-V_eV": 2.51}, {"ion pair": "e⁻ + TiCl2(NH2) → TiCl(NH2)⁺ + Cl⁻ + e⁻", "eV": {"ωB97M-V": 8.37, "PBE0-D3(BJ)": 8.43, "r²SCAN-D4": 8.51, "B2GP-PLYP-D3(BJ)": 8.49, "CCSD(T)": 8.6}, "agreement": "They agree on its sign, and span 0.23 eV (3% of ωB97M-V's).", "of_which_eV": {"zero-point": -0.03, "spin–orbit": 0.0}}]}, {"parts": [{"species": "TiCl2", "name": "titanium dichloride", "spins": {"TiCl2": "triplet"}, "notes": ["Its ions weren't calculated here."]}, {"species": "NH2", "name": "amino radical", "spins": {"NH2": "doublet", "NH2⁺": "triplet", "NH2⁻": "singlet"}, "in_ωB97M-V_eV": {"adiabatic ionisation energy": 11.11, "adiabatic electron affinity": 0.67}}], "thresholds": [{"bond dissociation energy at 0 K": "TiCl2(NH2) → TiCl2 + NH2", "eV": {"ωB97M-V": 3.79, "PBE0-D3(BJ)": 3.8, "r²SCAN-D4": 3.92, "B2GP-PLYP-D3(BJ)": 3.84, "CCSD(T)": 4.0}, "agreement": "They agree on its sign, and span 0.21 eV (6% of ωB97M-V's).", "of_which_eV": {"zero-point": -0.17, "spin–orbit": 0.0}}, {"dissociative ionisation": "e⁻ + TiCl2(NH2) → TiCl2 + NH2⁺ + 2 e⁻", "eV": {"ωB97M-V": 14.9, "PBE0-D3(BJ)": 14.89, "r²SCAN-D4": 15.0, "B2GP-PLYP-D3(BJ)": 14.93, "CCSD(T)": 15.13}, "agreement": "They agree on its sign, and span 0.24 eV (2% of ωB97M-V's).", "of_which_eV": {"zero-point": -0.23, "spin–orbit": 0.0}, "dissociation_energy_of_TiCl2(NH2)⁺_into_these_in_ωB97M-V_eV": 6.64}, {"dissociative attachment": "e⁻ + TiCl2(NH2) → TiCl2 + NH2⁻", "eV": {"ωB97M-V": 3.12, "PBE0-D3(BJ)": 3.26, "r²SCAN-D4": 3.39, "B2GP-PLYP-D3(BJ)": 3.2, "CCSD(T)": 3.28}, "agreement": "They agree on its sign, and span 0.27 eV (9% of ωB97M-V's).", "of_which_eV": {"zero-point": -0.18, "spin–orbit": 0.0}, "dissociation_energy_of_TiCl2(NH2)⁻_into_these_in_ωB97M-V_eV": 4.44}]}], "notes": ["Some or all of the channels that give an ion of TiCl2 are missing here, and they may need much less than those given."]}, "structures": [{"species": "TiCl2(NH2)", "spin": "doublet", "⟨S²⟩_in_ωB97M-V": 0.75, "in_ωB97X-D3(BJ)": {"parts": [{"part": "Ti", "count": 1, "Hirshfeld_charge_e": 0.51, "Hirshfeld_spin": 1.0}, {"part": "Cl", "count": 2, "distances_Å": {"Ti–Cl": 2.218}, "Hirshfeld_charge_e": -0.21, "Hirshfeld_spin": 0.01}, {"part": "NH2", "count": 1, "distances_Å": {"Ti–N": 1.869}, "Hirshfeld_charge_e": -0.09, "Hirshfeld_spin": -0.01}], "angles_degrees": {"Cl–Ti–Cl": [126], "Cl–Ti–N": [117]}, "zero_point_energy_eV": 0.741, "harmonic_wavenumbers_cm⁻¹": "95 97 130 281 388 433 522 537 734 1534 3557 3651", "atoms_Å": "Ti 0.000 0.000 0.000; Cl -1.534 1.282 -0.962; Cl -0.080 -0.795 2.069; N 1.494 -0.452 -1.028; H 1.646 -0.167 -1.988; H 2.273 -1.014 -0.707"}}, {"species": "TiCl2(NH2)⁺", "spin": "singlet", "spins_relaxed": ["singlet", "triplet"], "starts_relaxed": {"by the learned potential": 26, "by DFT": 8}, "in_ωB97X-D3(BJ)": {"parts": [{"part": "Ti", "count": 1, "Hirshfeld_charge_e": 0.84}, {"part": "Cl", "count": 2, "distances_Å": {"Ti–Cl": 2.117}, "Hirshfeld_charge_e": 0.01}, {"part": "NH2", "count": 1, "distances_Å": {"Ti–N": 1.797}, "Hirshfeld_charge_e": 0.13}], "angles_degrees": {"Cl–Ti–Cl": [121], "Cl–Ti–N": [112, 113]}, "zero_point_energy_eV": 0.777, "harmonic_wavenumbers_cm⁻¹": "82 124 176 419 488 509 634 694 822 1523 3486 3581", "atoms_Å": "Ti 0.000 0.000 0.000; Cl -1.021 1.622 -0.900; Cl 0.005 -0.245 2.103; N 1.618 -0.280 -0.730; H 1.923 0.116 -1.618; H 2.393 -0.737 -0.250"}}, {"species": "TiCl2(NH2)⁻", "spin": "triplet", "⟨S²⟩_in_ωB97M-V": 2.0, "spins_relaxed": ["singlet", "triplet"], "electronic_energies_of_other_low_spins_over_this_one_eV": {"singlet": {"ωB97M-V": 0.18, "PBE0-D3(BJ)": 0.23, "r²SCAN-D4": 0.16, "B2GP-PLYP-D3(BJ)": 0.24, "note": "This is a mixture of spins (⟨S²⟩ is 0.73 in ωB97M-V), so the pure singlet's gap may differ much."}}, "starts_relaxed": {"by the learned potential": 44, "by DFT": 14}, "in_ωB97X-D3(BJ)": {"parts": [{"part": "Ti", "count": 1, "Hirshfeld_charge_e": 0.15, "Hirshfeld_spin": 1.88}, {"part": "Cl", "count": 2, "distances_Å": {"Ti–Cl": 2.366}, "Hirshfeld_charge_e": -0.41, "Hirshfeld_spin": 0.03}, {"part": "NH2", "count": 1, "distances_Å": {"Ti–N": 1.987}, "Hirshfeld_charge_e": -0.33, "Hirshfeld_spin": 0.06}], "angles_degrees": {"Cl–Ti–Cl": [126], "Cl–Ti–N": [117]}, "zero_point_energy_eV": 0.697, "harmonic_wavenumbers_cm⁻¹": "90 93 99 200 288 337 390 477 578 1562 3526 3601", "atoms_Å": "Ti 0.000 0.000 0.000; Cl -1.425 1.704 -0.813; Cl -0.285 -1.219 2.008; N 1.587 -0.453 -1.107; H 1.626 -1.152 -1.839; H 2.506 -0.032 -1.041"}}], "notes_on_the_results": {"doubts": ["CCSD(T) is unsure, since its triples move it by 0.71 eV for the vertical ionisation energy.", "In the reference determinant of CCSD(T), TiCl(NH2)⁻ is a mixture of spins (⟨S²⟩ is 1.03, against 0.75 for a pure doublet), which makes CCSD(T) and B2GP-PLYP-D3(BJ) less sure."]}, "run_times": ["ωB97X-D3(BJ) relaxations of a neutral species, with its vibrations, and its single points in four functionals and with spin–orbit coupling, and its ions at that structure, its Hartree–Fock orbitals and its dipole in small fields, in PySCF, 4 runs (1 to 6 atoms): 20 to 742 s each on 4 vCPUs (AMD EPYC).", "CCSD(T) in a quadruple-zeta basis, in PySCF, 6 runs (6 atoms): 106 to 850 s each on 16 vCPUs (AMD EPYC, Intel Xeon).", "search over the ions' shapes, conformers and spins, with the learned potential OrbMol-v2, 3 runs (3 to 6 atoms): 16 to 26 s each on 4 vCPUs (AMD EPYC).", "ωB97X-D3(BJ) relaxations of a cation, with its vibrations, and its single points in four functionals and with spin–orbit coupling, in PySCF, 4 runs (1 to 6 atoms): 14 to 429 s each on 4 vCPUs (AMD EPYC, Intel Xeon).", "ωB97X-D3(BJ) relaxations of an anion, with its vibrations, and its single points in four functionals and with spin–orbit coupling, in PySCF, 4 runs (1 to 6 atoms): 13 to 1,298 s each on 4 vCPUs (AMD EPYC).", "search over shapes, conformers and spins, with the learned potential OrbMol-v2 (5 atoms): 26 s on 4 vCPUs (AMD EPYC).", "CCSD(T) in a quadruple-zeta basis, in PySCF, 4 runs (3 to 5 atoms): 158 to 758 s each on 8 vCPUs (AMD EPYC).", "CCSD(T) in a quadruple-zeta basis, in PySCF, 6 runs (1 to 3 atoms): 6 to 10 s each on 4 vCPUs (AMD EPYC).", "ωB97X-D3(BJ) relaxations of a neutral species, with its vibrations, and its single points in four functionals and with spin–orbit coupling, in PySCF (3 atoms): 227 s on 4 vCPUs (AMD EPYC)."]}